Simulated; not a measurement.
{"formula": "Ti5Bi", "space_group": "Cmmm", "property": "magnetic ground state among collinear orders", "method": {"name": "r²SCAN", "program": "dft", "known_error": "On metals with no moment on V to Ni or in an f shell in our tests, it told rightly whether a magnet has a net moment or is an antiferromagnet in 4 of 7, gave moments to 7 of 18 that have no magnetic order, and made weak magnets' moments several times too large. Its competing phases and elements may have used any of our builds. Put on one zero, their energies agreed within 0.13 meV per atom in nine of ten, but about one magnetic run in fifty ended in another state."}, "notes": ["The moments are spins alone, and a site's is that within a sphere whose radius is about 0.4 of its atom's shortest bond.", "A label such as Ti1 counts that element's sites, in the structure's order.", "The values with spin–orbit coupling rest on a further run, with no atom moved and the spins started along c. All the others leave it out.", "r²SCAN can give a metal moments that are too large, or that the real one lacks, and can choose the wrong order."], "caution": "Some of these results are doubtful; see the notes after them.", "values": {"magnetic_order": "antiferromagnetic", "kind_of_order_is_decided_in_this_method": true, "net_moment_μB_per_formula_unit": 0.0, "site_moments_μB": {"Ti1": [1.24, -1.24], "Ti2": [0.04, -0.04]}, "with_spin_orbit": {"sizes_of_spin_moments_μB": {"Ti": {"from": 0.0, "to": 1.26}}}, "without_it_on_the_same_k_points": {"sizes_of_spin_moments_μB": {"Ti": {"from": 0.0, "to": 1.24}}}, "list_of_orders": [{"order": "the ground state's order (spins opposed in none of the Ti1–Ti1 pairs at 4.01 Å, all at 4.16 Å and half at 6.96 Å)", "energy_meV_per_magnetic_atom": -49}, {"order": "spins opposed in all of the Ti1–Ti1 pairs at 4.01 Å, none at 4.16 Å and none at 6.96 Å", "energy_meV_per_magnetic_atom": -41}, {"order": "spins opposed in all of the Ti1–Ti1 pairs at 4.01 Å, none at 4.16 Å and all at 6.96 Å", "energy_meV_per_magnetic_atom": -40}, {"order": "spins opposed in all of the Ti1–Ti1 pairs at 4.01 Å, all at 4.16 Å and half at 6.96 Å", "energy_meV_per_magnetic_atom": -33}, {"order": "parallel spins (0.8 μB on Ti)", "energy_meV_per_magnetic_atom": 0}]}, "structure": {"cell": {"a": 4.15, "b": 13.269, "c": 4.045}, "sites": [["Ti", "2a", 0, 0, 0], ["Ti", "4i", 0, 0.3243, 0], ["Ti", "4j", 0, 0.1764, 0.5], ["Bi", "2c", 0.5, 0, 0.5]], "relaxed_in": "r²SCAN", "starting_structure": "a calculated one from the Alexandria database"}, "ground_state": {"method": "r²SCAN", "program": "dft", "energy_above_hull_meV_per_atom": 19}, "notes_on_the_results": {"notes": ["By their coarse meshes of k-points, the list's energies can be several meV off.", "Spins are parallel out to 4.05 Å, and opposed in all of the Ti1–Ti1 pairs at 4.15 Å and in all at 5.80 Å. The spins form alternating (110) layers, 4.0 Å apart.", "This is the lowest state found from seven collinear starts. The list's distances and energies, per magnetic atom, are from rougher runs with fewer k-points, on the structure relaxed from parallel spins. With the two compared states relaxed and with the full k-points, this state lies 52 meV per magnetic atom below parallel spins. The list leaves out further states, from −19.3 up. The atoms that count as magnetic here are 1/5 of the Ti."]}}